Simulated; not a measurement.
{"material": "amorphous SiO₂/largely crystalline HfO₂ with an oxide layer of 75% Yb and 25% Ta", "family": "dipole layers between amorphous silica and largely crystalline hafnia", "design": {"dopant": "Yb", "codopant": "Ta", "share": 25}, "added_cations_1e14_per_cm2": {"Ta": 1.81, "Yb": 5.44}, "method": "Learned potentials made this structure. NEP89 quenched the two films, and PET-MAD relaxed them, and then, with every mass set to 25 u, melted the middle of the stack at 5000 K, held it at 3200 K for 4.5 ps, cooled it to 1400 K in 9 ps and then to 100 K, and relaxed it. r²SCAN in VASP at 420 eV (PAW, Γ point, dipole correction) then relaxed it for up to 12 steps, towards 0.12 eV/Å. Atoms tagged 0 stayed where the potentials put them, and those tagged 2 moved as one body. A threshold shift is the vacuum step of a blank, which is the same stack with a layer of HfO₂, less this stack's. The learned potential is poor for open 4f shells, so it melted Lu in place of Yb, and only the DFT relaxation tells the two apart. There Yb is trivalent, with its 4f electrons held in the core, so their levels are left out of the gap. Our DFT code has no PAW file of Eu, Gd or Yb with 4f in the core, so VASP calculated these cells. The undoped ones are our DFT code's.", "check_against_measurements": "This method missed its check: for six elements, differences between mean shifts were 0.32 V off, where 0.25 was allowed and predicting no change gives 0.44. That supports a large change's direction, and not its size. The other quantities are unchecked. No measured shift was compared for Yb.", "limits": "There is no silicon channel, gate metal or fixed charge, and the layer was put at the interface by hand. The potentials have no explicit long-range electrostatics. PET-MAD's energies favour large dipoles more than r²SCAN's do, so it probably exaggerates differences between layers. The slab's free faces can set its gap. The melt's height is fixed by an assumed volume for each oxide, which the added thickness mostly repeats.", "note": "This is one small glass. Its step scatters from glass to glass by 0.6 to 1.2 V, depending on the layer, so only the mean of many is a prediction. A state's shares are of its weight inside VASP's PAW spheres, and another division would give other shares.", "zero_of_the_shifts": "The blank only adds HfO₂ to HfO₂, which should shift nothing, yet its vacuum step lies 0.26 ± 0.05 V from that of the stack with no layer, for an unknown cause. So the zero of these shifts is unsure by about that much, and those from the blank were mostly more negative than the measured ones.", "threshold_shift_of_all_cells_V": {"mean": 0.003, "standard_error": 0.075, "cells": 128, "mean_from_the_stack_with_no_layer": 0.268}, "r2SCAN": {"vacuum_step_hafnia_less_silica_eV": -0.266, "slab_gap_eV": 3.478, "highest_filled_state_shares": {"O": 0.92, "Si": 0.0, "Hf": 0.07, "Yb": 0.01, "Ta": 0.0}, "lowest_empty_state_shares": {"O": 0.57, "Si": 0.38, "Hf": 0.0, "Yb": 0.05, "Ta": 0.0}, "threshold_shift_V": -1.63, "largest_force_left_eV_per_angstrom": 0.106, "dopants": {"Ta": {"effective_coordination_number": 5.74, "oxygen_bond_angstrom": 2.008, "share_of_its_oxygens_on_Si": 0.15, "share_of_its_oxygens_on_Hf": 0.69}, "Yb": {"effective_coordination_number": 5.3, "oxygen_bond_angstrom": 2.181, "share_of_its_oxygens_on_Si": 0.58, "share_of_its_oxygens_on_Hf": 0.38}}, "Si_O_Si_bridges": 39, "oxygens_on_one_Si": 17, "O_O_bonds": 0}, "structure_from_the_learned_potentials": {"cell_angstrom": [10.5, 10.5, 29.0], "elements": "O O O O Si Si O Si Si Si Si O O Si O O O O Si O O O Si O O O Si Si O Si Si Si Si O O O O Si O O O Si O Si O O O O Si O O O O O O Si Si O Si O O O O O Si O O O O Si O O Hf O O O O O O O O O O O O O O Hf O Hf O Hf O O Hf O O O O O Hf Hf O Hf O O O O O Hf O Hf Hf Hf O Hf O Hf O Hf O O O O O O Hf Hf Hf O Hf O O O Hf Hf Hf O O O O Hf Hf O O O Yb Ta O O O O O O Yb Ta O O Yb O Yb O O Yb O Yb", "tags": "1110011010111111010010010010010001010111011110111000001101001110101001011121111211222112221122121211212122222221122212121212111222121121211211121111111111111111111111", "positions_angstrom": [[1.495, 5.957, 10.849], [10.394, 5.082, 13.393], [8.601, 3.03, 12.421], [1.158, 9.436, 7.172], [10.282, 9.322, 7.979], [5.252, 3.913, 13.135], [6.108, 8.471, 10.992], [3.871, 9.848, 6.487], [1.584, 2.153, 11.756], [7.702, 5.45, 6.438], [3.95, 0.188, 9.319], [10.437, 5.938, 16.722], [2.546, 6.872, 13.073], [6.612, 6.412, 14.473], [3.927, 7.015, 10.661], [6.606, 10.309, 12.731], [6.388, 6.367, 6.239], [1.134, 0.744, 11.008], [8.786, 3.986, 8.831], [4.925, 8.612, 6.317], [10.204, 4.499, 9.38], [4.45, 1.598, 8.808], [5.206, 7.167, 7.0], [10.189, 9.463, 12.272], [5.641, 7.363, 8.565], [8.546, 9.056, 5.399], [2.489, 7.12, 11.457], [4.771, 2.083, 7.295], [7.656, 3.997, 5.704], [1.269, 4.689, 9.866], [1.164, 9.407, 5.561], [3.706, 4.853, 7.895], [9.131, 0.048, 5.802], [4.95, 4.627, 8.989], [3.899, 6.18, 6.959], [7.504, 3.662, 9.88], [9.299, 10.493, 7.431], [6.096, 4.479, 10.192], [4.056, 10.315, 10.785], [3.916, 4.314, 13.979], [9.624, 7.906, 7.518], [0.671, 9.682, 11.002], [7.829, 6.344, 15.552], [10.402, 9.734, 13.868], [1.639, 3.292, 10.574], [0.422, 7.996, 5.153], [1.653, 1.32, 16.225], [6.461, 6.003, 10.581], [5.486, 7.223, 10.188], [3.931, 3.467, 7.063], [6.352, 2.299, 7.163], [4.395, 0.877, 6.252], [0.125, 0.099, 5.095], [2.744, 9.601, 5.302], [6.931, 7.6, 13.394], [2.263, 0.093, 15.476], [9.46, 7.758, 5.882], [1.867, 8.593, 11.12], [7.792, 2.586, 6.509], [8.871, 6.288, 5.662], [0.631, 2.683, 12.971], [5.286, 3.944, 11.496], [9.215, 3.305, 14.885], [8.246, 1.367, 5.52], [6.115, 8.76, 12.604], [8.867, 2.793, 7.72], [3.015, 1.971, 12.379], [2.251, 5.004, 8.594], [7.91, 5.144, 8.044], [9.778, 3.613, 13.321], [3.472, 9.816, 8.075], [10.44, 9.42, 9.572], [2.236, 2.481, 17.846], [3.166, 9.479, 20.157], [1.542, 9.44, 23.902], [3.555, 0.472, 18.04], [8.884, 10.491, 18.273], [1.286, 3.81, 15.97], [5.64, 2.528, 19.874], [6.785, 5.941, 23.905], [5.703, 9.435, 20.003], [6.15, 0.471, 18.033], [1.857, 7.689, 22.085], [9.6, 9.444, 23.852], [9.596, 5.949, 23.86], [5.616, 2.347, 13.403], [4.066, 2.71, 16.699], [5.637, 0.692, 23.474], [4.387, 4.199, 21.892], [8.229, 5.945, 22.383], [2.36, 9.245, 16.381], [4.545, 7.596, 19.799], [4.387, 0.692, 21.887], [7.112, 4.194, 22.089], [7.091, 5.913, 18.623], [7.111, 0.693, 22.089], [3.288, 5.939, 20.294], [4.343, 5.952, 23.85], [0.512, 6.065, 19.682], [3.113, 4.592, 18.059], [5.641, 4.193, 23.477], [4.752, 0.784, 19.749], [7.111, 7.694, 22.092], [4.513, 4.226, 19.682], [1.86, 0.692, 22.085], [9.639, 0.693, 21.899], [9.599, 2.443, 23.854], [6.786, 9.444, 23.905], [1.857, 4.196, 22.079], [2.975, 9.441, 22.369], [4.344, 9.444, 23.842], [9.9, 0.624, 19.784], [9.195, 7.612, 16.289], [0.394, 0.691, 23.48], [9.638, 4.196, 21.9], [5.636, 7.693, 23.478], [6.403, 4.938, 13.762], [0.395, 4.192, 23.481], [5.959, 7.603, 18.236], [0.392, 7.69, 23.483], [0.728, 3.885, 18.432], [1.541, 5.938, 23.903], [8.467, 9.343, 20.3], [1.542, 2.445, 23.896], [9.05, 2.441, 20.192], [3.104, 2.504, 19.876], [5.1, 1.103, 16.464], [2.977, 5.943, 22.372], [8.227, 9.443, 22.381], [4.344, 2.444, 23.841], [9.738, 4.311, 19.76], [6.785, 2.443, 23.901], [5.786, 5.886, 20.139], [0.621, 9.364, 20.056], [8.229, 2.443, 22.38], [9.906, 7.741, 19.794], [2.976, 2.445, 22.367], [8.64, 4.577, 18.05], [5.206, 6.718, 15.255], [9.639, 7.69, 21.899], [0.567, 8.137, 17.953], [1.651, 6.084, 17.933], [7.207, 9.27, 18.562], [4.386, 7.692, 21.889], [2.607, 6.189, 15.896], [8.471, 5.91, 20.274], [8.63, 0.705, 16.33], [9.984, 3.911, 16.568], [8.518, 7.512, 18.304], [1.147, 0.842, 18.744], [9.366, 0.394, 14.314], [6.822, 1.431, 15.537], [3.014, 7.692, 18.383], [1.501, 10.174, 14.072], [3.445, 7.882, 14.827], [2.014, 9.468, 18.574], [4.604, 8.837, 13.217], [9.672, 2.257, 17.285], [1.846, 4.997, 14.173], [3.868, 0.269, 15.012], [4.421, 0.584, 12.85], [5.719, 4.676, 17.878], [7.87, 9.145, 16.453], [4.346, 4.844, 16.256], [10.207, 8.437, 14.797], [7.618, 1.538, 13.474]]}, "structure_after_r2SCAN": {"cell_angstrom": [10.5, 10.5, 29.0], "elements": "O O O O Si Si O Si Si Si Si O O Si O O O O Si O O O Si O O O Si Si O Si Si Si Si O O O O Si O O O Si O Si O O O O Si O O O O O O Si Si O Si O O O O O Si O O O O Si O O Hf O O O O O O O O O O O O O O Hf O Hf O Hf O O Hf O O O O O Hf Hf O Hf O O O O O Hf O Hf Hf Hf O Hf O Hf O Hf O O O O O O Hf Hf Hf O Hf O O O Hf Hf Hf O O O O Hf Hf O O O Yb Ta O O O O O O Yb Ta O O Yb O Yb O O Yb O Yb", "tags": "1110011010111111010010010010010001010111011110111000001101001110101001011121111211222112221122121211212122222221122212121212111222121121211211121111111111111111111111", "positions_angstrom": [[1.614, 5.838, 10.875], [10.647, 4.888, 13.156], [8.94, 2.804, 12.117], [1.158, 9.436, 7.172], [10.282, 9.322, 7.979], [5.456, 3.736, 12.981], [6.338, 8.372, 10.943], [3.871, 9.848, 6.487], [1.838, 2.013, 11.602], [7.702, 5.45, 6.438], [3.989, 0.166, 9.32], [10.748, 5.644, 16.489], [2.748, 6.766, 13.021], [6.902, 6.176, 14.329], [4.069, 6.922, 10.66], [6.903, 10.14, 12.691], [6.388, 6.367, 6.239], [1.42, 0.603, 10.824], [8.786, 3.986, 8.831], [4.925, 8.612, 6.317], [10.217, 4.479, 9.389], [4.45, 1.598, 8.808], [5.206, 7.167, 7.0], [10.357, 9.426, 12.184], [5.641, 7.363, 8.565], [8.546, 9.056, 5.399], [2.626, 7.013, 11.415], [4.771, 2.083, 7.295], [7.656, 3.997, 5.704], [1.295, 4.618, 9.859], [1.164, 9.407, 5.561], [3.706, 4.853, 7.895], [9.131, 0.048, 5.802], [4.983, 4.642, 8.93], [3.899, 6.18, 6.959], [7.505, 3.593, 9.832], [9.299, 10.493, 7.431], [6.123, 4.442, 10.113], [4.33, 10.141, 10.702], [4.156, 4.074, 13.896], [9.624, 7.906, 7.518], [0.833, 9.582, 10.917], [8.146, 6.043, 15.369], [10.608, 9.591, 13.786], [1.719, 3.183, 10.454], [0.422, 7.996, 5.153], [2.024, 1.126, 16.149], [6.579, 5.934, 10.503], [5.608, 7.174, 10.169], [3.931, 3.467, 7.063], [6.352, 2.299, 7.163], [4.395, 0.877, 6.252], [0.125, 0.099, 5.095], [2.744, 9.601, 5.302], [7.219, 7.391, 13.28], [2.529, -0.094, 15.321], [9.46, 7.758, 5.882], [1.997, 8.464, 11.023], [7.792, 2.586, 6.509], [8.871, 6.288, 5.662], [0.917, 2.476, 12.859], [5.271, 3.926, 11.38], [9.381, 3.109, 14.608], [8.246, 1.367, 5.52], [6.41, 8.6, 12.554], [8.867, 2.793, 7.72], [3.308, 1.825, 12.131], [2.251, 5.004, 8.594], [7.91, 5.144, 8.044], [10.042, 3.417, 13.089], [3.472, 9.816, 8.075], [10.492, 9.36, 9.555], [2.614, 2.193, 17.769], [3.592, 9.114, 19.951], [1.964, 9.093, 23.653], [3.992, 0.104, 17.87], [9.34, 10.077, 18.045], [1.525, 3.567, 15.633], [6.046, 2.204, 19.604], [7.206, 5.595, 23.656], [6.12, 9.123, 19.77], [6.634, 0.143, 17.748], [2.278, 7.343, 21.836], [10.021, 9.098, 23.604], [10.018, 5.602, 23.611], [5.917, 2.189, 13.1], [4.416, 2.429, 16.607], [6.058, 0.345, 23.225], [4.808, 3.852, 21.643], [8.65, 5.598, 22.134], [2.64, 9.025, 16.192], [4.934, 7.26, 19.572], [4.808, 0.345, 21.638], [7.534, 3.847, 21.84], [7.476, 5.578, 18.408], [7.533, 0.346, 21.84], [3.71, 5.624, 20.065], [4.764, 5.605, 23.601], [0.881, 5.698, 19.416], [3.424, 4.3, 17.885], [6.062, 3.847, 23.228], [5.194, 0.45, 19.551], [7.532, 7.347, 21.843], [4.921, 3.915, 19.455], [2.281, 0.345, 21.836], [10.06, 0.346, 21.65], [10.02, 2.096, 23.605], [7.207, 9.097, 23.656], [2.279, 3.849, 21.83], [3.396, 9.094, 22.12], [4.765, 9.098, 23.593], [10.298, 0.262, 19.558], [9.516, 7.304, 16.076], [0.816, 0.345, 23.231], [10.06, 3.849, 21.651], [6.058, 7.346, 23.229], [6.645, 4.727, 13.58], [0.816, 3.846, 23.232], [6.353, 7.267, 18.051], [0.814, 7.344, 23.234], [1.041, 3.479, 18.17], [1.962, 5.591, 23.654], [8.876, 8.982, 20.075], [1.963, 2.098, 23.647], [9.45, 2.083, 19.943], [3.523, 2.173, 19.703], [5.374, 0.804, 16.317], [3.399, 5.596, 22.123], [8.648, 9.097, 22.132], [4.766, 2.097, 23.592], [10.112, 3.965, 19.517], [7.207, 2.096, 23.652], [6.194, 5.537, 19.923], [1.019, 9.009, 19.843], [8.65, 2.096, 22.131], [10.299, 7.381, 19.568], [3.397, 2.098, 22.118], [8.987, 4.237, 17.838], [5.508, 6.46, 15.135], [10.061, 7.343, 21.65], [0.97, 7.778, 17.756], [1.982, 5.813, 17.659], [7.607, 8.909, 18.363], [4.808, 7.345, 21.64], [2.92, 5.93, 15.731], [8.87, 5.572, 20.042], [8.686, 0.406, 16.248], [10.263, 3.584, 16.3], [8.905, 7.17, 18.085], [1.563, 0.524, 18.605], [9.55, 0.203, 14.284], [6.978, 1.237, 15.296], [3.42, 7.376, 18.139], [1.695, 10.067, 13.953], [3.761, 7.653, 14.731], [2.402, 9.136, 18.386], [4.901, 8.659, 13.172], [9.942, 1.909, 16.946], [2.079, 4.811, 13.989], [4.117, 0.097, 14.836], [4.709, 0.431, 12.719], [6.067, 4.385, 17.664], [8.155, 8.786, 16.259], [4.644, 4.544, 16.092], [10.479, 8.22, 14.615], [7.92, 1.416, 13.319]]}, "run_times": ["melt and quench of 2 cells with the learned potential PET-MAD, 64 runs (166 atoms): 2,061 to 5,567 s each on 4 vCPUs (AMD EPYC, Intel Xeon).", "r²SCAN relaxation in VASP, 128 runs (166 atoms): 935 to 7,889 s each on 16 vCPUs (AMD EPYC, Intel Xeon).", "HSE06 single point in VASP, 4 runs (166 atoms): 1,552 to 1,945 s each on 16 vCPUs (AMD EPYC)."]}